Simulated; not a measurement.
{"formula": "ErPdSb", "space_group": "F-43m", "property": "relaxed structure and ground state", "method": {"name": "PBE0", "program": "our DFT code", "in_general": "The crystal is relaxed with density functional theory in our DFT code, a plane-wave PAW code, using PBE0, a hybrid functional with a quarter of exact exchange, with spin. DFT starts from a learned potential's guess (PET-MAD or PET-OMat) where that lies near the starting structure, and from the starting structure too where the guess goes far. A few collinear magnetic orders are tried wherever a moment survives, and the relaxation keeps the starting symmetry unless such an order lowers it. All this is at 0 K, for perfectly ordered crystals, without zero-point energy, spin–orbit coupling, a Hubbard U or long-range dispersion forces. Here r²SCAN relaxes each crystal first and searches its magnetic orders. PBE0 then relaxes it again on a coarser k-mesh, and its energy is corrected to the usual mesh by the change that r²SCAN shows between the two. In HSE06, where we tested it, that leaves an error of about 2 meV per atom in an insulator, and up to 20 in a metal. Where both functionals give a crystal no moments and a gap of over 0.15 eV, and r²SCAN shows that the coarser mesh displaces its structure, that is corrected in the same way.", "caveats": ["Holding 4f in the core can leave false steps in formation energy against La and Lu, which keep it in the valence. We haven't measured them in PBE0. A frozen 4f shell overstates the lanthanides' contraction. In our r²SCAN tests against measured cells, insulators' volumes were typically 2% too large with Pr or Nd and 1 to 2% too small with Dy to Tm, against 0.5% too large with Y, La or Lu.", "Our PAW files hold the 4f electrons of Er in the core, as those of a trivalent ion, so its 4f moments and levels are left out unless a method treats that shell by name."]}, "notes": ["Er is calculated as trivalent, with its 4f electrons held in the core, so their moment and levels are left out. Its PAW file is pslibrary's, regenerated by Quantum ESPRESSO 7.5's atomic code with an added f projector that was set by agreement with VASP.", "Holding 4f in the core can leave false steps in formation energy against La and Lu, which keep it in the valence. We haven't measured them in PBE0. A frozen 4f shell overstates the lanthanides' contraction. In our r²SCAN tests against measured cells, insulators' volumes were typically 2% too large with Pr or Nd and 1 to 2% too small with Dy to Tm, against 0.5% too large with Y, La or Lu."], "values": {"volume_Å3_per_atom": 23.02, "density_g_per_cm3": 9.51, "band_gap_eV": 1.0, "least_direct_gap_eV": 1.82, "magnetic_order_without_4f_moments": "none"}, "structure": {"cell": {"a": 6.512}, "sites": [["Er", "4a", 0, 0, 0], ["Pd", "4c", 0.25, 0.25, 0.25], ["Sb", "4b", 0.5, 0.5, 0.5]], "relaxed_in": "PBE0", "starting_structure": "a calculated one from the Materials Project", "before_relaxation": {"space_group": "F-43m", "cell": {"a": 6.524}, "sites": [["Er", "4a", 0, 0, 0], ["Pd", "4c", 0.25, 0.25, 0.25], ["Sb", "4b", 0.5, 0.5, 0.5]]}}, "notes_on_the_results": {"notes": ["Relaxed ErPdSb: space group F-43m, 3 atoms in the primitive cell, 23.02 Å³ per atom, 9.51 g/cm³", "Neighbours: Er has 4 Pd at 2.82 Å and 6 Sb at 3.26 Å. Pd has 4 Sb at 2.82 Å and 4 Er at 2.82 Å. Sb has 4 Pd at 2.82 Å and 6 Er at 3.26 Å.", "Formation energy: −1.385 eV per atom, from hcp Er (space group P6_3/mmc), fcc Pd (space group Fm-3m, ferromagnetic in the lowest state that our search found in PBE0, unlike the real metal) and rhombohedral Sb (space group R-3m).", "Magnetism: no moments. Er's 4f moment is left out, since its 4f electrons are held in the core. No lower state with moments came from a search in r²SCAN, or from a start with high spins in PBE0.", "r²SCAN had relaxed the crystal to 23.07 Å³ per atom.", "Band gap (PBE0): 1.00 eV, indirect, from Γ to X. The least direct gap is 1.82 eV, at a point near k = (0.08, 0.03, 0). On this structure r²SCAN's gap is 0.27 eV, and its least direct gap is 1.09 eV. Here k is in the reciprocal axes of the conventional cell."]}, "run_times": {"this_calculation": ["Our DFT code, r²SCAN single point, 6 runs (3 atoms): from 5 s (6×6×6 k-mesh, light settings) to 7 s (5×5×5 k-mesh, spin-polarised) on 4 vCPUs, summing to 35 s.", "Our DFT code, r²SCAN relaxation (3 atoms, 7×7×7 k-mesh, 4 steps): 6 s on 4 vCPUs (AMD EPYC).", "Our DFT code, PBE0 single point, 4 runs (3 atoms): from 9 s (5×5×5 k-mesh) to 19 s (5×5×5 k-mesh, spin-polarised) on 16 vCPUs, summing to 53 s.", "Our DFT code, PBE0 relaxation (3 atoms, 5×5×5 k-mesh, 4 steps): 24 s on 16 vCPUs (AMD EPYC).", "Our DFT code, r²SCAN single point with band energies, 6 runs (3 atoms, 7×7×7 k-mesh): from 6 s (bands at 11 k-points) to 8 s (bands at 72 k-points) on 4 vCPUs (Intel Xeon), summing to 41 s.", "Our DFT code, PBE0 single point with band energies (3 atoms, 6×6×6 k-mesh, bands at 1 k-point): 11 s on 16 vCPUs (AMD EPYC).", "Together these used 29 vCPU-minutes."]}}